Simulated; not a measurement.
{"material": "amorphous Zr₅₁Mo₄₉", "family": "amorphous metals", "design": {"base": "Zr", "second": "Mo", "second_percent": 49, "third": null, "third_percent": 0, "fourth": null, "fourth_percent": 0}, "nominal_atomic_percent": {"Mo": 49.0, "Zr": 51.0}, "method": "One cell of this glass, which learned potentials quenched from the melt and DFT then relaxed. One cell's values scatter about the glass's. So fast a quench leaves more disorder than a real glass has, and the composition may really crystallise or unmix. VASP then calculated the cells in r²SCAN at one k-point, without spin. A cell counts as relaxed if no force is over 0.15 eV/Å. For the moduli, our DFT code relaxed the atoms of this cell further, to a tolerance of 0.01 eV/Å, in r²SCAN at one k-point, at VASP's volume and with spin treated as in VASP. No atom moved by more than 0.03 Å. Our DFT code then relaxed the atoms again under each of six strains, at ±1%. A cell gives no moduli if an atom then moves by over 0.15 Å. One k-point is coarse for a metal, so a finer mesh could move the moduli either way. The moduli are Voigt's averages, an upper bound. Neighbours are counted within the mean of their solid-angle shells, and their means are over the atoms. The mean bond length averages each kind of bond's median. The formation energy is from the elements' crystals and molecules, whose runs had their own cutoff and k-meshes, with no correction.", "check_against_measurements": {"summary": "Against measurements on amorphous metals, this method's mean error, and its root-mean-square error in a change, were: density 3% high and 9% (31 cases); Young's modulus 9% low and 17% (58 cases, and 2 with no value). Over amorphous materials of all sorts, they were 1% high and 2% for 50 bond lengths, and 1% high and 13% for 53 coordination numbers. No formation energy or thermal conductivity was compared. Magnetisations were compared almost only for alloys rich in Fe, Co and Ni. The spins start parallel, so a dilute alloy can keep a moment here and really be no ferromagnet, as Co₄₅Y₅₅ did, with 0.12 T. Moduli for which DFT relaxed the atoms under strain, as here, weren't compared with measurements. In those that were, a learned potential proposed how the atoms shift, which relaxes them less fully, and so gives stiffer values. So this record's method is probably further below measured moduli, on average, than that comparison shows.", "properties": {"density": {"bar": "missed, with an error in a change of 9%, against a bar of 5.5% and 80% for predicting no change", "least_change_taken_as_resolved": "10%"}, "Young's modulus": {"bar": "unchecked", "least_change_taken_as_resolved": "22%"}}}, "atoms_in_the_cell": {"Mo": 49, "Zr": 51}, "density_g_per_cm3": 7.945, "youngs_modulus_gpa": 79.509, "mean_coordination": 12.78, "mean_bond_length_angstrom": 3.064, "formation_energy_ev_per_atom": 0.157, "bulk_modulus_gpa": 136.591, "shear_modulus_gpa": 28.335, "failures": [], "structure_from_the_learned_potential": {"cubic_cell_side_angstrom": 12.513, "positions_angstrom": {"Mo": [[1.494, 4.337, 6.985], [9.673, 9.82, 0.76], [5.587, 6.71, 10.824], [6.614, 11.0, 3.819], [4.261, 4.358, 11.042], [11.457, 11.5, 11.491], [1.134, 9.922, 2.929], [4.876, 8.184, 0.452], [10.865, 7.199, 0.584], [2.287, 8.704, 0.556], [2.966, 0.052, 10.05], [11.92, 6.556, 6.011], [6.922, 4.706, 11.395], [2.424, 10.058, 5.225], [11.273, 5.388, 10.66], [2.043, 12.294, 6.769], [5.172, 7.674, 8.011], [10.99, 2.851, 11.512], [12.256, 9.4, 0.616], [5.906, 9.164, 10.183], [3.668, 5.105, 8.599], [4.666, 0.319, 7.857], [0.02, 1.391, 1.189], [7.231, 7.214, 6.652], [5.75, 11.665, 10.035], [10.017, 8.735, 6.563], [0.591, 7.068, 11.758], [6.446, 8.588, 2.478], [4.787, 0.433, 2.737], [8.633, 7.1, 2.372], [5.535, 2.792, 0.579], [7.309, 0.714, 11.42], [0.417, 1.65, 6.181], [0.541, 8.383, 4.937], [10.05, 0.838, 10.096], [9.072, 11.153, 3.048], [4.731, 0.437, 0.118], [5.05, 8.848, 5.39], [9.143, 11.053, 5.631], [7.976, 8.184, 8.946], [0.384, 1.282, 11.074], [7.843, 8.877, 4.642], [10.59, 2.846, 1.827], [1.486, 5.548, 4.812], [2.869, 1.956, 11.667], [8.851, 6.289, 10.408], [3.44, 4.844, 3.297], [8.149, 2.761, 12.385], [11.662, 11.485, 2.115]], "Zr": [[8.734, 3.273, 9.501], [0.13, 12.482, 8.59], [2.5, 2.248, 8.56], [6.733, 10.827, 0.646], [2.557, 7.474, 6.74], [4.444, 5.393, 5.991], [5.58, 3.057, 3.699], [2.999, 7.503, 10.203], [4.016, 10.385, 2.458], [9.232, 6.387, 5.039], [4.476, 11.987, 5.356], [1.775, 11.869, 0.583], [3.595, 7.554, 3.434], [7.586, 0.51, 8.388], [10.577, 1.099, 3.833], [5.438, 2.19, 10.066], [1.677, 0.152, 3.654], [9.417, 5.038, 0.422], [7.831, 7.942, 12.27], [11.084, 5.558, 3.093], [9.83, 5.944, 7.954], [7.417, 0.772, 5.195], [9.726, 0.278, 0.513], [5.491, 2.663, 7.044], [3.101, 5.762, 0.494], [7.984, 3.8, 6.228], [1.005, 10.04, 10.47], [6.588, 5.235, 8.562], [10.157, 1.148, 6.984], [0.208, 4.365, 0.695], [6.445, 6.204, 4.171], [3.625, 10.2, 8.147], [10.75, 8.493, 10.441], [11.846, 3.169, 8.707], [7.412, 1.012, 2.107], [0.318, 9.404, 7.547], [8.457, 3.794, 3.155], [6.098, 5.62, 1.367], [6.816, 10.278, 7.189], [8.521, 10.725, 10.685], [2.912, 2.514, 1.825], [0.346, 6.486, 8.687], [11.108, 3.845, 5.723], [3.008, 2.461, 5.287], [0.868, 7.036, 2.306], [10.069, 10.778, 8.322], [3.885, 10.375, 11.563], [10.728, 8.838, 3.461], [1.481, 4.405, 10.524], [0.598, 3.21, 3.591], [11.944, 11.257, 5.349]]}}, "structure_relaxed_by_dft": {"cubic_cell_side_angstrom": 12.504, "positions_angstrom": {"Mo": [[1.579, 4.317, 7.014], [9.593, 9.765, 0.8], [5.568, 6.687, 10.789], [6.563, 10.947, 3.773], [4.271, 4.298, 11.096], [11.445, 11.45, 11.403], [1.136, 9.957, 2.931], [4.846, 8.143, 0.407], [10.875, 7.191, 0.646], [2.287, 8.691, 0.605], [2.958, 0.03, 10.09], [11.923, 6.454, 5.955], [6.935, 4.729, 11.356], [2.417, 10.044, 5.277], [11.246, 5.373, 10.634], [2.088, 12.359, 6.698], [5.176, 7.744, 7.959], [10.979, 2.783, 11.513], [12.208, 9.413, 0.637], [5.89, 9.169, 10.11], [3.589, 5.193, 8.68], [4.853, 0.284, 7.8], [12.503, 1.4, 1.199], [7.251, 7.287, 6.647], [5.684, 11.692, 10.015], [9.974, 8.831, 6.466], [0.559, 7.039, 11.78], [6.365, 8.578, 2.509], [4.774, 0.419, 2.754], [8.588, 7.183, 2.384], [5.513, 2.828, 0.615], [7.357, 0.704, 11.408], [0.432, 1.633, 6.18], [0.577, 8.36, 5.002], [10.072, 0.781, 10.077], [9.05, 11.109, 2.977], [4.742, 0.421, 0.158], [5.014, 8.853, 5.429], [9.156, 11.142, 5.573], [8.033, 8.285, 8.909], [0.407, 1.328, 11.061], [7.891, 8.87, 4.631], [10.521, 2.757, 1.699], [1.54, 5.535, 4.808], [2.933, 1.948, 11.639], [8.875, 6.356, 10.36], [3.428, 4.771, 3.277], [8.137, 2.761, 12.381], [11.649, 11.502, 2.126]], "Zr": [[8.781, 3.357, 9.503], [0.213, 12.389, 8.593], [2.575, 2.217, 8.548], [6.662, 10.776, 0.599], [2.542, 7.456, 6.82], [4.46, 5.404, 6.083], [5.586, 3.072, 3.684], [2.95, 7.542, 10.226], [3.971, 10.356, 2.471], [9.225, 6.356, 5.028], [4.452, 12.012, 5.306], [1.772, 11.889, 0.574], [3.585, 7.48, 3.491], [7.649, 0.6, 8.355], [10.506, 1.085, 3.858], [5.5, 2.179, 10.1], [1.681, 0.171, 3.605], [9.401, 5.07, 0.376], [7.764, 7.929, 12.236], [11.056, 5.55, 3.123], [9.831, 6.003, 7.916], [7.327, 0.797, 5.178], [9.664, 0.182, 0.467], [5.465, 2.692, 7.06], [3.068, 5.777, 0.537], [7.971, 3.798, 6.193], [0.995, 9.984, 10.475], [6.585, 5.24, 8.534], [10.191, 1.067, 6.976], [0.207, 4.404, 0.778], [6.445, 6.184, 4.182], [3.606, 10.258, 8.118], [10.751, 8.476, 10.502], [11.861, 3.068, 8.703], [7.386, 0.992, 2.093], [0.327, 9.345, 7.598], [8.372, 3.842, 3.067], [6.086, 5.658, 1.328], [6.849, 10.338, 7.189], [8.472, 10.695, 10.631], [2.902, 2.472, 1.793], [0.357, 6.349, 8.658], [11.083, 3.791, 5.796], [3.022, 2.501, 5.19], [0.857, 7.034, 2.353], [10.157, 10.745, 8.313], [3.846, 10.374, 11.583], [10.772, 8.854, 3.476], [1.435, 4.352, 10.569], [0.545, 3.208, 3.58], [11.999, 11.237, 5.389]]}}, "run_times": ["tight r²SCAN relaxation in our DFT code, 6 runs (100 atoms): 36 to 220 s each on 16 vCPUs (AMD EPYC, Intel Xeon).", "r²SCAN relaxations in our DFT code at a strain of each sign, 21 runs (100 atoms): 84 to 334 s each on 16 vCPUs (AMD EPYC, Intel Xeon)."]}